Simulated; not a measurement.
{"formula": "Sr2CaWO6", "space_group": "P2_1/c", "property": "the band gap in LAK, TASK, mTASK or HLE17, semilocal stand-ins for a hybrid", "method": {"name": "a meta-GGA made for gaps, starting from the crystal as relaxed in r²SCAN", "program": "VASP 6.6.1", "settings": {"functional": "LAK"}, "run_in": "LAK", "in_general": "Each meta-GGA is self-consistent on the ground state's structure and magnetic order, without spin–orbit coupling. Against measured gaps, our mean signed errors for s–p semiconductors and for insulators over 4.5 eV were: TASK +0.1 and −0.5 eV, mTASK +0.4 and +0.5, LAK −0.2 and −2.4, HLE17 −0.3 and −1.7, and r²SCAN −0.6 and −2.5. All were low for oxides with empty d shells, and TASK averaged −0.7 in oxides and fluorides. VASP gives the levels, and our own scripts find the band edges. Any check in GPAW calls Libxc through a wrapper of our own for LAK and HLE17, and makes some of its PAW files afresh."}, "structure": {"cell": {"a": 5.759, "b": 5.876, "c": 10.026, "beta": 125.22}, "sites": [["Sr", "4e", 0.2391, 0.0426, 0.7485], ["Ca", "2a", 0, 0, 0], ["W", "2d", 0.5, 0, 0.5], ["O", "4e", 0.1918, 0.1874, 0.4602], ["O", "4e", 0.2691, 0.7325, 0.4524], ["O", "4e", 0.3557, 0.0271, 0.2733]], "relaxed_in": "r²SCAN", "starting_structure": "a measured one from the Crystallography Open Database"}, "values": {"band_gap_in_LAK_in_eV": 3.78, "excess_of_the_least_direct_gap_over_the_band_gap_in_LAK_in_eV": 0.03}, "notes_on_the_results": {"notes": ["Band gap in LAK, by VASP, on the structure that r²SCAN gave: 3.78 eV, indirect, from a point near k = (0.02, 0.36, 0.21) to Γ. The least direct gap is 3.81 eV, at Γ. Here k is in the reciprocal axes of the conventional cell.", "Band gap in r²SCAN itself, by our DFT code in the ground state: 3.59 eV, indirect, from a point near k = (0.02, 0.37, 0.22) to Γ."]}, "run_times": {"this_calculation": ["VASP, LAK ground state and band-edge search (20 atoms, 36 k-points): 17 min on 16 vCPUs (AMD EPYC)."]}}